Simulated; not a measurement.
{"formula": "Ag3SbS3", "space_group": "R3c", "property": "Seebeck coefficient against doping and temperature", "of": {"carriers": "electrons"}, "method": {"name": "Boltzmann equation at a constant relaxation time, on r²SCAN's bands with spin–orbit coupling and without rVV10", "program": "The DFT code and BoltzTraP2 26.3.1", "known_error": "In our tests on 18 doped crystals with gaps under 1 eV in r²SCAN, it missed 76 measured coefficients by 24 μV/K in the median, and nine in ten by under 100."}, "notes": ["BoltzTraP2 interpolated the bands from 147 k-points that symmetry leaves distinct, and misses further points near the edges by about 2 meV.", "Each mass is that of one parabolic band with as many electrons and the same conductivity or Seebeck coefficient. Those are of the electrons alone, and count the undoped crystal's own among them.", "The values without an axis are for grains of all orientations side by side.", "While one sign of carrier conducts, the coefficient depends on how the relaxation time changes with energy, and not on its length. The second set of values has scattering in proportion to the density of states, which in doped crystals missed measurements by more, nearly always falling short, and sometimes had the wrong sign.", "Doping only moves the Fermi level in the static crystal's bands, which is crude at 10²¹ per cm³. Phonon drag and polarons are left out, and whether the crystal can be so doped or so heated isn't calculated.", "The remaining notes are on the crystal's structure and ground state.", "A real form can lie above another if it is made at high pressure or temperature. DFT can also misrank two forms, as r²SCAN puts rutile above anatase, and hcp Co above bcc.", "r²SCAN+rVV10 puts Cu's and Ag's filled d levels too high, so such a compound's gap is typically 0.6 to 1.1 eV too narrow, and can close."], "caution": "Some of these results are doubtful; see the notes after them.", "values": {"net_doping_per_cm3": [1e+18, 1e+19, 1e+20, 1e+21], "seebeck_coefficient_microvolt_per_K": {"300 K": [-501, -306, -142, -45], "600 K": [-617, -420, -233, -83], "900 K": [-585, -479, -286, -114]}, "seebeck_coefficient_with_scattering_by_density_of_states_microvolt_per_K": {"300 K": [-434, -240, -70, -16], "600 K": [-530, -333, -148, -35], "900 K": [-305, -392, -205, -58]}, "seebeck_coefficient_by_axis_microvolt_per_K": {"a": {"300 K": [-500, -305, -140, -35], "600 K": [-607, -410, -222, -62], "900 K": [-532, -461, -268, -89]}, "c": {"300 K": [-503, -309, -147, -59], "600 K": [-632, -435, -250, -105], "900 K": [-657, -502, -309, -138]}}, "conductivity_over_relaxation_time_1e18_per_ohm_m_s": {"300 K": [0.059, 0.59, 5.6, 39], "600 K": [0.05, 0.5, 4.8, 35], "900 K": [0.047, 0.42, 4.0, 32]}, "conductivity_over_relaxation_time_by_axis_1e18_per_ohm_m_s": {"a": {"300 K": [0.055, 0.55, 5.2, 32], "600 K": [0.045, 0.45, 4.3, 28], "900 K": [0.041, 0.35, 3.4, 23]}, "c": {"300 K": [0.066, 0.66, 6.3, 53], "600 K": [0.06, 0.6, 5.9, 51], "900 K": [0.059, 0.55, 5.4, 48]}}, "undoped_seebeck_coefficient_microvolt_per_K": {"600 K": -15, "900 K": 15}, "undoped_seebeck_coefficient_with_scattering_by_density_of_states_microvolt_per_K": {"600 K": 515, "900 K": 402}, "undoped_seebeck_coefficient_by_axis_microvolt_per_K": {"a": {"600 K": 138, "900 K": 152}, "c": {"600 K": -396, "900 K": -310}}, "undoped_conductivity_over_relaxation_time_1e18_per_ohm_m_s": {"600 K": 0.00058, "900 K": 0.022}, "undoped_conductivity_over_relaxation_time_by_axis_1e18_per_ohm_m_s": {"a": {"600 K": 0.00062, "900 K": 0.024}, "c": {"600 K": 0.0005, "900 K": 0.02}}, "undoped_carriers_of_each_sign_per_cm3": {"600 K": 5500000000000000.0, "900 K": 2.4e+17}, "fermi_level_above_the_conduction_band_bottom_eV": {"300 K": [-0.09, -0.02, 0.06, 0.23], "600 K": [-0.24, -0.11, 0.02, 0.21], "900 K": [-0.41, -0.24, -0.05, 0.19]}, "conductivity_mass_in_electron_masses": {"300 K": [0.48, 0.48, 0.51, 0.72], "600 K": [0.56, 0.56, 0.59, 0.79], "900 K": [0.67, 0.68, 0.7, 0.89]}, "seebeck_mass_in_electron_masses": {"300 K": [1.1, 1.1, 1.2, 1.5], "600 K": [1.3, 1.3, 1.4, 1.4], "900 K": [1.4, 1.4, 1.4, 1.4]}, "highest_power_factor_over_relaxation_time_1e10_W_per_m_K2_s": {"300 K": 13, "600 K": 32, "900 K": 47}, "doping_at_that_power_factor_per_cm3": {"300 K": 3e+20, "600 K": 3e+20, "900 K": 5e+20}, "seebeck_coefficient_at_that_power_factor_microvolt_per_K": {"300 K": -95, "600 K": -148, "900 K": -168}, "with_a_coefficient_of_at_least_100_microvolt_per_K": {"highest_power_factor_over_relaxation_time_1e10_W_per_m_K2_s": {"300 K": 13}, "doping_at_that_power_factor_per_cm3": {"300 K": 2e+20}, "seebeck_coefficient_at_that_power_factor_microvolt_per_K": {"300 K": -102}}, "gap_of_these_bands_eV": 0.94}, "structure": {"cell": {"a": 10.848, "c": 9.029}, "sites": [["Ag", "18b", 0.0858, 0.3784, 0], ["Sb", "6a", 0, 0, 0.5259], ["S", "18b", 0.1004, 0.2253, 0.6674]], "relaxed_in": "r²SCAN+rVV10", "starting_structure": "a calculated one from the Materials Project"}, "ground_state": {"method": "r²SCAN+rVV10", "program": "dft", "energy_above_hull_meV_per_atom": 15, "magnetic_order": "none"}, "notes_on_the_results": {"notes": ["The undoped crystal's own electrons and holes change the coefficient by 10 μV/K or more up to 10¹⁸ per cm³ at 900 K, and the second set's often at heavier doping and lower temperature too. Those values hang on the gap, and on giving electrons and holes the same relaxation time. r²SCAN usually makes a gap too narrow. HSE06 gives these bands a gap of 1.44 eV.", "The bands have a gap of 0.94 eV, against a gap of 0.95 eV without spin–orbit coupling.", "Within 0.3 eV of their bottom, the conduction bands have minima at the zone-boundary point k = (0.5, 0.5, 0) (3 valleys), at a point near k = (0.48, 0, 0.08) (6 valleys, in one spin–orbit branch, 0.09 eV higher) and at a point near k = (0.48, 0, 0.08) (6 valleys, in one spin–orbit branch, 0.19 eV higher). Here k is in the reciprocal axes of the conventional cell. Valleys with a barrier of under 15 meV between them count as one. Where the coupling parts the spins, a valley that is named for a point may lie beside it.", "The undoped values hang on the gap, and the coefficient above all on the assumption that electrons and holes have the same relaxation time. At 600 K the two sets disagree even in its sign, so the bands alone don't settle it. At 600 K they hold only for a perfect crystal, since a real one's defects can outnumber so few carriers. At 300 K the gap is too wide for the sums to give them.", "The highest power factor is sought among the dopings of 10¹⁷ to 10²¹ per cm³ that give the coefficient the carriers' own sign, and leave the Fermi level within 0.5 eV of the gap. At 300 K its coefficient is under 100 μV/K in size, so the carriers' own conduction of heat would leave a poor thermoelectric.", "The remaining notes are on the crystal's structure and ground state.", "The crystal's relaxation moved far from the starting structure.", "The crystal lies 15 meV per atom above another structure of this formula, a measured one (COD 9009268) in space group P2_1/c."]}, "run_times": {"this_property": ["r²SCAN single point, 2 runs (14 atoms): 17 s (54 k-points) and 22 s (144 k-points) on 4 vCPUs (AMD EPYC).", "r²SCAN single point with band energies (14 atoms, 100 k-points, bands at 64 k-points): 15 s on 16 vCPUs (AMD EPYC).", "r²SCAN single point with band energies (14 atoms, 100 k-points, bands at 19 k-points): 30 s on 4 vCPUs (AMD EPYC).", "r²SCAN+SOC single point with band energies, 3 runs (14 atoms, 80 k-points): from 33 s (bands at 24 k-points) to 82 s (bands at 102 k-points) on 16 vCPUs (AMD EPYC), summing to 2.8 min.", "BoltzTraP2, band interpolation and Boltzmann transport (14 atoms, 18 bands, 147 irreducible k-points): 4 s on 4 vCPUs (AMD EPYC).", "BoltzTraP2, band interpolation and search for valleys (14 atoms, 18 bands, 147 irreducible k-points): 2 s on 4 vCPUs (AMD EPYC).", "Together these used 53 vCPU-minutes."]}}